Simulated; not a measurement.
{"formula": "Sr2Pt4As2P", "space_group": "I-4m2", "property": "plasma frequency and Fermi velocity", "method": {"name": "r²SCAN", "program": "The DFT code and BoltzTraP2 26.3.1", "known_error": "In our tests on 28 metals, its plasma frequencies missed the measured ones by 13% in the median and were mostly too high, most of all in the magnets Fe and FeSn, at 1.7 and 2.6 times the measured."}, "notes": ["BoltzTraP2 interpolated the bands from 741 irreducible k-points. The sums over the Fermi surface are at 300 K, without spin–orbit coupling. The plasma frequency is Drude's, unscreened. All electrons are taken to have one mean free path λ, which isn't calculated. Correlations that make electrons heavier are left out."], "caution": "The crystal's structure or ground state is in some doubt; see the notes after the results.", "structure": {"cell": {"a": 4.26, "c": 19.738}, "sites": [["Sr", "4e", 0, 0, 0.1308], ["Pt", "4e", 0, 0, 0.3001], ["Pt", "4f", 0, 0.5, 0.0004], ["As", "4e", 0, 0, 0.4251], ["P", "2c", 0, 0.5, 0.25]], "relaxed_in": "r²SCAN", "starting_structure": "a calculated one, made by putting other elements into a structure from the Materials Project or the Crystallography Open Database and relaxing it with the learned potential PET-OMat"}, "values": {"plasma_frequency_eV": 2.67, "rms_fermi_velocity_1e5_m_per_s": 2.72, "resistivity_times_mean_free_path_1e-16_ohm_m2": 23.1, "lowest_plasma_frequency_eV": 1.58, "highest_plasma_frequency_eV": 3.08, "resistivity_times_mean_free_path_along_best_axis_1e-16_ohm_m2": 17.4, "resistivity_times_mean_free_path_along_worst_axis_1e-16_ohm_m2": 66.4}, "ground_state": {"method": "r²SCAN", "program": "dft", "energy_above_hull_meV_per_atom": 21, "magnetic_order": "none", "kind_of_order_is_decided_in_this_method": false}, "notes_on_the_results": {"notes": ["The plasma frequency is 3.08 eV in the ab plane and 1.58 along c, with a root mean square of 2.67. On their own k-mesh, these sums have 0.74 states per eV and atom at the Fermi level.", "The resistivity times λ is 17.4 × 10⁻¹⁶ Ω m² in the ab plane and 66.4 along c, with a harmonic mean of 23.1.", "The remaining notes are on the crystal's structure and ground state.", "The magnetic order is undecided, since the lowest states are too close to rank with confidence."]}, "run_times": {"this_property": ["r²SCAN single point with band energies (9 atoms, 243 k-points, bands at 60 k-points): 23 s on 4 vCPUs (AMD EPYC).", "r²SCAN single point with band energies, 6 runs (9 atoms, 243 k-points): from 11 s (bands at 119 k-points) to 30 s (bands at 320 k-points) on 16 vCPUs (AMD EPYC), summing to 2.3 min.", "BoltzTraP2, band interpolation and Boltzmann transport, 4 runs (9 atoms, 6 bands): from 4 s (60 irreducible k-points) to 6 s (741 irreducible k-points) on 4 vCPUs (Intel Xeon), summing to 18 s.", "Together these used 39 vCPU-minutes."]}}